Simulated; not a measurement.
{"formula": "In3AlAs4", "space_group": "P-43m", "property": "a dopant's or impurity's charge states, levels and formation energy", "of": {"defect": "Re on In's site"}, "series": ["Guests on In's site in In3AlAs4 (P-43m)", "Re on In's site in different crystals"], "results": {"r²SCAN+rVV10": {"method": {"name": "r²SCAN+rVV10 supercell at one k-point, searched from several starting structures in PBEsol, corrected for its size, and set against HSE06's band edges, with the energies of the states that are stable or nearly so from a larger supercell of 96 atoms at four k-points", "program": "VASP 6.6.1 for the supercells and the alignment of the band edges, and our DFT code for the host's permittivities, gap in HSE06 and competing phases, with our own scripts for the search, the relaxations and the size correction", "known_error": "As it's run here, against 33 measured levels of 4d and 5d metals on a site (21 in Si or Ge), this method was 0.18 eV off on average, or 14% of the gap (35% at worst), and mostly too high, where guessing mid-gap is 26% off. Any that it didn't find in the gap (5) count as at its edge. That passed our mark. The tests of the method as it's run here weren't blind: the calculation, and our rules for which values count, were refined after results on those cases had been seen, though nothing was fitted to them. Formation energies were checked only for 8 interstitial 3d metals in Si, and were 0.43 eV (16%) from measured ones on average, and mostly too low.", "formation_energies": "They are VASP's, all raised by 0.06 eV, which is our DFT code's difference from it on single points at a charge of +1, each with its own elements. That is because VASP's PAW files here are lighter."}, "values": {"host_band_gap_in_HSE06_eV": 1.04, "stable_charges": [2, 1, 0], "transition_levels": [{"charges": "+2/+1", "above_valence_band_eV": 0.21, "below_conduction_band_eV": 0.82}, {"charges": "+1/0", "above_valence_band_eV": 0.58, "below_conduction_band_eV": 0.45}], "formation_energy_with_fermi_level_at_valence_band_top_eV": {"+2": 1.97, "+1": 2.19, "0": 2.77, "-1": 4.34}, "formation_energy_with_fermi_level_in_mid_gap_eV": 2.71, "growth_for_these_energies": {"favours_the_defect": "most", "chemical_potentials_from_elements_at_0_K_eV": {"Re": 0.0, "In": -0.55}, "in_equilibrium_with": ["the phases into which the crystal would decompose, in its place", "elemental Re", "solid Re₆As₁₃ (structure by analogy)", "solid InAs from the Materials Project"]}, "unpaired_electrons": {"+2": 2, "+1": 1, "0": 0}, "capture_of_a_carrier": {"check_of_the_relaxation_energy": {"method": "r²SCAN+rVV10 in VASP, on its own structures, corrected for each cell's size", "in_the_first_supercell_at_one_k_point_eV": 0.07, "in_96_atoms_with_four_k_points_eV": 0.08}, "charge_before": 0, "captures": "hole", "zero_phonon_line_eV": 0.58, "relaxation_energy_eV": 0.07, "mean_phonon_energy_meV": null, "huang_rhys_factor": null, "classical_barrier_to_nonradiative_capture_eV": null, "emission_peak_if_radiative_eV": 0.51, "emission_width_at_300_K_eV": 0.14}}, "bader_charges": {"method": "Bader's partition of r²SCAN+rVV10's density in our DFT code, on VASP's structures and spins, in units of e. They are usually much smaller than formal charges.", "by_the_cell's_charge": {"+2": {"guest": 0.57, "atom_that_it_replaces": 0.84, "nearest_neighbours": [{"element": "As", "count": 4, "mean_charge": -0.89, "in_the_perfect_crystal": -1.15}]}, "+1": {"guest": 0.51, "atom_that_it_replaces": 0.84, "nearest_neighbours": [{"element": "As", "count": 4, "mean_charge": -0.95, "in_the_perfect_crystal": -1.15}]}, "0": {"guest": 0.43, "atom_that_it_replaces": 0.84, "nearest_neighbours": [{"element": "As", "count": 4, "mean_charge": -0.98, "in_the_perfect_crystal": -1.15}]}}}, "second_code": {"method": "Our DFT code repeated the stable states in r²SCAN+rVV10 as single points on VASP's structures and spins, with its own PAW files and its own energies of the elements. It then searched each for a lower electronic state, with the spin free and the atoms held. The structures, the band edges, any change in a larger supercell and any hydrogen-like estimate are taken from the first calculation, so those aren't checked.", "levels_above_valence_band": {"(+2/+1)": {"VASP_eV": 0.21, "dft_eV": 0.23, "difference_as_percent_of_the_gap": 1.4}, "(+1/0)": {"VASP_eV": 0.58, "dft_eV": 0.6, "difference_as_percent_of_the_gap": 1.3}}, "formation_energy_from_the_elements_in_mid_gap": {"VASP_eV": 3.2, "dft_eV": 3.26, "difference_as_percent": 1.8}, "search_by_charge": {"+2": "It found no state more than 0.05 eV lower.", "+1": "It found no state more than 0.05 eV lower.", "0": "It found no state more than 0.05 eV lower."}}, "g0w0": {"method": "Our DFT code ran G₀W₀ from r²SCAN, without spin–orbit coupling, on the host's own cell, with a k-mesh of 3×3×3, and on the defect's closed shells, with the supercell's 48 sites and one k-point. A closed shell's quasiparticle gives the level with the atoms held, and our own code corrects that for the cell's size, taking its charge as a point. VASP's energy of the relaxation that follows is added where an electron leaves, and subtracted where one arrives. A level that takes several electrons at once is the mean of its steps. These levels weren't converged in the cell's size or checked against measurements, and a d or f level can depend strongly on the functional from which G₀W₀ starts.", "host's_gap_eV": 1.07, "levels": {"(+1/0)": {"r²SCAN+rVV10's_level_as_percent_of_HSE06's_gap": 56, "G₀W₀'s_level_above_its_valence_band_eV": 0.62, "as_percent_of_its_gap": 58, "steps": [{"from_charge": 0, "to_charge": 1, "G₀W₀'s_level_with_the_atoms_held_eV": 0.6, "r²SCAN+rVV10's_relaxation_energy_eV": 0.07, "change_in_a_larger_supercell_eV": -0.04}]}}}}, "HSE06": {"method": {"name": "HSE06 supercell at one k-point, with the atoms relaxed from where r²SCAN+rVV10 left them after a search in PBEsol, and corrected for its size, with r²SCAN+rVV10's changes of energy in a larger supercell of 96 atoms at four k-points", "program": "Our DFT code, after the semilocal runs in VASP 6.6.1, with our own scripts for the search, the relaxations and the size correction", "known_error": "As it's run here, against 33 measured levels of 4d and 5d metals on a site (21 in Si or Ge), this method was 0.12 eV off on average, or 10% of the gap (32% at worst), and mostly too high, where guessing mid-gap is 26% off. Any that it didn't find in the gap (6) count as at its edge. That passed our mark. The tests of the method as it's run here weren't blind: the calculation, and our rules for which values count, were refined after results on those cases had been seen, though nothing was fitted to them."}, "values": {"host_band_gap_eV": 1.04, "stable_charges": [2, 1, 0], "transition_levels": [{"charges": "+2/+1", "above_valence_band_eV": 0.12, "below_conduction_band_eV": 0.92}, {"charges": "+1/0", "above_valence_band_eV": 0.54, "below_conduction_band_eV": 0.5}], "capture_of_a_carrier": {"check_of_the_relaxation_energy": {"method": "r²SCAN+rVV10 in VASP, on its own structures, corrected for each cell's size", "in_the_first_supercell_at_one_k_point_eV": 0.07, "in_96_atoms_with_four_k_points_eV": 0.08}, "charge_before": 0, "captures": "hole", "zero_phonon_line_eV": 0.54, "relaxation_energy_eV": 0.08, "mean_phonon_energy_meV": null, "huang_rhys_factor": null, "classical_barrier_to_nonradiative_capture_eV": null, "emission_peak_if_radiative_eV": 0.47, "emission_width_at_300_K_eV": 0.15}}}, "DD-RSH-CAM": {"method": {"name": "DD-RSH-CAM supercell at one k-point, with the atoms relaxed from where r²SCAN+rVV10 left them after a search in PBEsol, and corrected for its size, with r²SCAN+rVV10's changes of energy in a larger supercell of 96 atoms at four k-points", "program": "Our DFT code, after the semilocal runs in VASP 6.6.1, with our own scripts for the search, the relaxations and the size correction", "known_error": "As it's run here, against 31 measured levels of 4d and 5d metals on a site (21 in Si or Ge), this method was 0.17 eV off on average, or 13% of the gap (32% at worst), and mostly too high, where guessing mid-gap is 25% off. Any that it didn't find in the gap (6) count as at its edge. That passed our mark. It gave no value for 2 more. The tests of the method as it's run here weren't blind: the calculation, and our rules for which values count, were refined after results on those cases had been seen, though nothing was fitted to them."}, "values": {"host_band_gap_eV": 1.15, "stable_charges": [2, 1, 0], "transition_levels": [{"charges": "+2/+1", "above_valence_band_eV": 0.17, "below_conduction_band_eV": 0.99}, {"charges": "+1/0", "above_valence_band_eV": 0.56, "below_conduction_band_eV": 0.59}], "capture_of_a_carrier": {"check_of_the_relaxation_energy": {"method": "r²SCAN+rVV10 in VASP, on its own structures, corrected for each cell's size", "in_the_first_supercell_at_one_k_point_eV": 0.08, "in_96_atoms_with_four_k_points_eV": 0.07}, "charge_before": 1, "captures": "electron", "zero_phonon_line_eV": 0.59, "relaxation_energy_eV": 0.09, "mean_phonon_energy_meV": null, "huang_rhys_factor": null, "classical_barrier_to_nonradiative_capture_eV": null, "emission_peak_if_radiative_eV": 0.5, "emission_width_at_300_K_eV": 0.16}}}}, "formation_energy_from_the_elements_in_mid_gap": {"about": "The guest comes from its element at 0 K, and any atom that it replaces returns to its own, so no compound limits their chemical potentials. The Fermi level is in the middle of HSE06's gap, and each method has its own lowest charge there. The elements have r²SCAN's structures and magnetic orders in each method, but for weak moments and moves worth under 0.05 eV, and any change that r²SCAN found in a larger supercell is added in each. Unless it's noted otherwise, the r²SCAN and rev-vdW-DF2 values are VASP's, shifted by our DFT code's difference from it on single points in r²SCAN. The HSE06 value comes from the same code and supercells as its levels, with no dispersion forces. The rev-vdW-DF2 value comes from single points in VASP on r²SCAN's structures and spins, at each charge within 0.5 eV of the lowest in r²SCAN. HSE06's and rev-vdW-DF2's formation energies haven't been checked against measurements. HSE06's value rests on elemental Re, and a hybrid is poorly suited to a metal with partly filled d bands.", "r²SCAN+rVV10": {"program": "VASP, shifted towards our DFT code", "charge": 1, "energy_eV": 3.26}, "HSE06": {"program": "our DFT code", "charge": 1, "energy_eV": 3.11, "by_charge_with_fermi_level_at_valence_band_top_eV": {"+2": 2.47, "+1": 2.59, "0": 3.13}}, "rev-vdW-DF2": {"program": "VASP, shifted towards our DFT code", "charge": 1, "energy_eV": 2.97}, "agreement": {"on_the_sign": "they agree", "spread_eV": 0.29, "spread_as_percent_of_the_mean_size": 9}}, "explaining_quantities": {"about": "These are for the first supercell, and the charges that came out stable, except those whose energy is only an estimate. Each functional relaxes from the last one's structure, and stops once it's predicted to gain under 8 meV more (16 in r²SCAN, after its first step), so distances may be a few hundredths of an Å off its own minimum, or still the last one's. One k-point can split bonds that should be equal, by as much as 6% for a soft centre in a narrow gap, and so a splitting of that size doesn't show a real distortion. A guest's move off its site may be false too. Orbitals are Kohn–Sham ones at the supercell's one k-point, which misses the band edges, and count from that functional's own valence-band top with no correction for the cell's charge, so they aren't transition levels. The nearest atoms needn't all be bonded.", "host_band_edges_on_r²SCAN+rVV10's_structure_with_the_mean_potentials_aligned": {"r²SCAN+rVV10": {"valence_band_top_eV": 0.0, "conduction_band_bottom_eV": 0.74}, "HSE06": {"valence_band_top_eV": -0.17, "conduction_band_bottom_eV": 0.87}}, "host_static_permittivity_in_r²SCAN_principal_values": [13.6, 13.6, 13.6], "r²SCAN+rVV10": {"moments_and_shares": "within VASP's atomic spheres", "nearest_atoms_of_the_replaced_atom_Å": {"As": [2.62, 2.62, 2.62, 2.63]}, "by_charge": {"+2": {"nearest_atoms_Å": {"As": [2.42, 2.42, 2.42, 2.42]}, "guest_off_its_site_Å": 0.02, "largest_move_of_a_host_atom_Å": 0.22, "the_cell's_moment_μB": 2, "moment_on_the_guest_μB": 1.4, "highest_filled_orbital": {"eV": -0.26, "percent_on_the_guest": 31}, "lowest_empty_orbital": {"eV": 0.41, "percent_on_the_guest": 71}}, "+1": {"nearest_atoms_Å": {"As": [2.41, 2.41, 2.42, 2.42]}, "guest_off_its_site_Å": 0.02, "largest_move_of_a_host_atom_Å": 0.22, "the_cell's_moment_μB": 1, "moment_on_the_guest_μB": 0.67, "highest_filled_orbital": {"eV": 0.22, "percent_on_the_guest": 70}, "lowest_empty_orbital": {"eV": 0.63, "percent_on_the_guest": 60}}, "0": {"nearest_atoms_Å": {"As": [2.41, 2.41, 2.42, 2.43]}, "guest_off_its_site_Å": 0.01, "largest_move_of_a_host_atom_Å": 0.21, "the_cell's_moment_μB": 0, "highest_filled_orbital": {"eV": 0.5, "percent_on_the_guest": 59}, "lowest_empty_orbital": {"eV": 1.41, "percent_on_the_guest": 50}}}}, "HSE06": {"moments_and_shares": "Hirshfeld's and Voronoi's, in our DFT code", "nearest_atoms_of_the_replaced_atom_Å": {"As": [2.62, 2.62, 2.62, 2.63]}, "by_charge": {"+2": {"no_atom_moved_in_this_functional": true, "nearest_atoms_Å": {"As": [2.42, 2.42, 2.42, 2.42]}, "guest_off_its_site_Å": 0.02, "largest_move_of_a_host_atom_Å": 0.22, "the_cell's_moment_μB": 2, "moment_on_the_guest_μB": 1.41, "highest_filled_orbital": {"eV": -0.36, "percent_on_the_guest": 15}, "lowest_empty_orbital": {"eV": 0.83, "percent_on_the_guest": 49}}, "+1": {"no_atom_moved_in_this_functional": true, "nearest_atoms_Å": {"As": [2.41, 2.41, 2.42, 2.42]}, "guest_off_its_site_Å": 0.02, "largest_move_of_a_host_atom_Å": 0.22, "the_cell's_moment_μB": 1, "moment_on_the_guest_μB": 0.68, "highest_filled_orbital": {"eV": -0.04, "percent_on_the_guest": 46}, "lowest_empty_orbital": {"eV": 1.06, "percent_on_the_guest": 46}}, "0": {"no_atom_moved_in_this_functional": true, "nearest_atoms_Å": {"As": [2.41, 2.41, 2.42, 2.43]}, "guest_off_its_site_Å": 0.01, "largest_move_of_a_host_atom_Å": 0.21, "the_cell's_moment_μB": 0, "highest_filled_orbital": {"eV": 0.36, "percent_on_the_guest": 40}, "lowest_empty_orbital": {"eV": 1.82, "percent_on_the_guest": 32}}}}, "DD-RSH-CAM": {"moments_and_shares": "Hirshfeld's and Voronoi's, in our DFT code", "nearest_atoms_of_the_replaced_atom_Å": {"As": [2.62, 2.62, 2.62, 2.63]}, "by_charge": {"+2": {"no_atom_moved_in_this_functional": true, "nearest_atoms_Å": {"As": [2.42, 2.42, 2.42, 2.42]}, "guest_off_its_site_Å": 0.02, "largest_move_of_a_host_atom_Å": 0.22, "the_cell's_moment_μB": 2, "moment_on_the_guest_μB": 1.53, "highest_filled_orbital": {"eV": -0.41, "percent_on_the_guest": 11}, "lowest_empty_orbital": {"eV": 1.0, "percent_on_the_guest": 49}}, "+1": {"no_atom_moved_in_this_functional": true, "nearest_atoms_Å": {"As": [2.41, 2.41, 2.42, 2.42]}, "guest_off_its_site_Å": 0.02, "largest_move_of_a_host_atom_Å": 0.22, "the_cell's_moment_μB": 1, "moment_on_the_guest_μB": 0.73, "highest_filled_orbital": {"eV": -0.11, "percent_on_the_guest": 45}, "lowest_empty_orbital": {"eV": 1.19, "percent_on_the_guest": 45}}, "0": {"no_atom_moved_in_this_functional": true, "nearest_atoms_Å": {"As": [2.41, 2.41, 2.42, 2.43]}, "guest_off_its_site_Å": 0.01, "largest_move_of_a_host_atom_Å": 0.21, "the_cell's_moment_μB": 0, "highest_filled_orbital": {"eV": 0.28, "percent_on_the_guest": 37}, "lowest_empty_orbital": {"eV": 1.91, "percent_on_the_guest": 31}}}}}, "structure": {"host": {"relaxed_in": "r²SCAN+rVV10", "relaxed_by": "our DFT code", "cell": {"a": 5.973}, "sites": [["In", "3c", 0, 0.5, 0.5], ["Al", "1a", 0, 0, 0], ["As", "4e", 0.2392, 0.2392, 0.2392]], "starting_structure": "an ordered model of a disordered alloy, made by putting other elements into a structure from the Materials Project or the Crystallography Open Database and relaxing it with the learned potential PET-OMat"}, "defect_in_r²SCAN+rVV10": {"supercell_vectors_Å": [[-5.973, -5.973, 5.973], [-5.973, 5.973, 5.973], [-5.973, 0.0, -11.945]], "the_16_nearest_atoms_from_the_guest_by_charge_Å": {"+2": [["As", -1.31, 1.42, -1.44], ["As", 1.31, -1.43, -1.44], ["As", 1.32, 1.43, 1.44], ["As", -1.32, -1.44, 1.43], ["Al", 0.07, -2.97, 2.96], ["Al", -0.07, -2.97, -2.97], ["Al", -0.04, 2.97, 2.98], ["Al", 0.05, 2.97, -2.99], ["In", -3.0, 2.96, 0.04], ["In", -2.98, -2.99, -0.05], ["In", 3.01, 2.96, -0.05], ["In", 2.99, -2.98, 0.04], ["In", 3.01, -0.06, 2.97], ["In", -2.99, 0.03, 3.0], ["In", -3.01, -0.06, -2.99], ["In", 3.0, 0.03, -3.01]], "+1": [["As", 1.32, 1.43, 1.43], ["As", -1.31, 1.43, -1.44], ["As", 1.32, -1.44, -1.43], ["As", -1.31, -1.45, 1.43], ["Al", 0.06, -2.96, 2.95], ["Al", -0.04, -2.95, -2.95], ["Al", -0.02, 2.96, 2.96], ["In", -2.98, 2.95, 0.03], ["Al", 0.04, 2.96, -2.97], ["In", -2.97, -2.98, -0.03], ["In", 3.0, 2.95, -0.04], ["In", -2.99, -0.04, -2.97], ["In", -2.97, 0.02, 2.98], ["In", 3.0, -0.04, 2.95], ["In", 2.99, -2.97, 0.01], ["In", 2.99, 0.01, -2.99]], "0": [["As", 1.31, 1.43, 1.43], ["As", -1.31, 1.43, -1.44], ["As", 1.32, -1.43, -1.44], ["As", -1.32, -1.44, 1.44], ["Al", 0.03, -2.95, 2.95], ["In", -2.95, 2.95, 0.0], ["Al", -0.02, -2.95, -2.96], ["In", 2.96, -2.95, -0.01], ["In", -2.95, -2.96, -0.01], ["In", 2.97, -0.01, 2.94], ["Al", -0.02, 2.96, 2.95], ["In", 2.97, 2.95, -0.02], ["Al", 0.02, 2.96, -2.96], ["In", -2.96, -0.01, -2.96], ["In", -2.96, 0.01, 2.97], ["In", 2.96, 0.01, -2.98]]}}}, "notes": {"on all the methods": ["Charges from +4 to −4 were calculated, in a supercell of 48 atoms whose images lie 10.3 Å apart. There, at one mean-value k-point, away from Γ, VASP relaxed 59 defect structures with PBEsol, and then, with r²SCAN+rVV10, the best at each charge that the defect held. A relaxation stops, often at its first step in the second functional, once it is predicted to gain under 4 meV more in the first or 8 meV in the second (16 after its first step), and that gain is counted. One that runs out of steps may have up to 50 meV left. The size correction (after Kumagai and Oba) uses a static permittivity of 13.6. Of the structures in PBEsol, 16 began from random distortions, at charges of +3, +2, +1 and 0. Where PBEsol left other forms near the best there, the lowest few were relaxed in r²SCAN+rVV10 too. That stage found no clearly lower state that is counted.", "Only the nearest neighbours are listed, so longer bonds may be left out.", "Every value leaves out spin–orbit coupling, which in r²SCAN+rVV10 narrows the host's gap by 0.10 eV (14%). It is strong in the 5d shell of Re, so any level or spin that involves that shell is less sure.", "The host was relaxed with its symmetry kept. On a coarser k-mesh that both codes took, VASP's gap with the supercell's PAW files differs from our DFT code's in HSE06 by −0.013 eV (−1.3%), and in DD-RSH-CAM by −0.074 eV (−6.4%). The conduction-band bottom is set by our DFT code's gap, so depths below it from VASP's cells would change by as much against VASP's own.", "DD-RSH-CAM's share of exact exchange comes from the electronic permittivity in r²SCAN, and wasn't made self-consistent. Fitted to the screening in the random-phase approximation on r²SCAN's bands, its inverse range is 1.17 Å⁻¹.", "The search can still miss a lower structure. In 91 settled defects of a random sample, twelve further random starting structures at each charge that they held lowered the least energy at some Fermi level by over 0.1 eV in 11, in r²SCAN's first supercell. The median of those falls was 0.4 eV (17% of the gap), and the largest 1.9 eV. Counting unstable charges too, 27 of 424 states fell by over 0.1 eV. This record's values include no such further random structures.", "To scale any error here, 0.1 eV is 9.6% of this crystal's gap in HSE06. The tests and other runs of ours that the methods' notes cite mostly used earlier builds of the programs."], "on r²SCAN+rVV10": ["Aligned by the mean electrostatic potential, HSE06's valence-band top lies 0.17 eV below r²SCAN+rVV10's, and its conduction-band bottom 0.13 eV above r²SCAN+rVV10's, whose gap is 0.74 eV with the supercell's settings. Unless it is said below, a deep level stays put while those edges move, so its depth changes by that edge's shift.", "With r²SCAN+rVV10, VASP also relaxed the states that are stable or nearly so in a larger supercell, of 96 atoms whose images lie 14.6 Å apart, and corrected them likewise. That changed their energies by −0.20 eV at +2, −0.16 eV at +1 and −0.21 eV at 0. In that cell they and the perfect crystal were last relaxed with four k-points in place of one, which by itself changed their energies by up to 0.06 eV. The results include those changes, while the structures and the relaxation that follows a capture are the first cell's. Any other charge takes the change of the nearest one that was repeated. Counting from the valence-band top, the first cell alone gave (+2/+1) at 0.17 eV; (+1/0) at 0.63 eV. A still larger cell might move the formation energy by up to as much again, either way.", "At a charge of +2, with two unpaired electrons and 80% of the atoms' spin on one Re, it has 4 As at 2.42 Å, where In had 4 As at 2.63 Å. At a charge of +1, with one unpaired electron and 74% of the atoms' spin on one Re, it has 4 As at 2.42 Å, where In had 4 As at 2.63 Å. At a charge of 0, it has 4 As at 2.42 Å, where In had 4 As at 2.63 Å.", "These energies put the crystal 8 meV per atom above its competing phases of other formulas, which is within the functional's error, so it is taken as level with them, which narrows the chemical potentials' range or fixes them.", "At a charge of 0 the defect can capture a hole from the valence-band top, which frees 0.58 eV. The atoms then move, by 1.2 amu^½ Å in mass-weighted distance, and give 0.07 eV to phonons, so the emission peaks at 0.51 eV. Of that relaxation, 0.04 eV is the correction for the cell's size, mostly for the ions' polarisation beyond it. The motion and its forces are only those within the cell. They relax too little within the cell for the phonons' energy to be told from noise, but by a classical estimate the band is 0.14 eV wide at half its height at 300 K. As it came, that energy is 25 meV, for a Huang–Rhys factor of 2.9, which is only for information. The two states' parabolas cross 0.93 eV up, which is the classical barrier to capture without light. Any error in HSE06's gap passes into these energies. This isn't the light of a transition within Re's own d or f shells, which wasn't calculated. With so little relaxation the barrier can't be told from noise either. In our tests of an earlier version of this method in GaN, emission peaks were 0.15 to 0.9 eV too low, or 4 to 26% of its gap.", "Where Re has a partly filled d or f shell, its levels are less sure, since r²SCAN misplaces such a shell. That near the valence-band top, and at so high a charge, (+2/+1) may not lie in the gap at all, given the error of the correction for the cell's size.", "With the Fermi level at the valence-band top, the formation energy is 3.27 eV at a charge of +4, 6.33 eV at −2, 8.69 eV at −3 and 11.36 eV at −4. By these runs those charges are never stable, and in a larger cell the defect may not keep them.", "The chemical potentials rest on energies at 0 K in r²SCAN+rVV10, by our DFT code, of the elements, the host and any competing phases, each relaxed within its symmetry and searched for lower magnetic states in small cells. Those phases were picked from lists of known and predicted crystals by earlier calculations and learned potentials' estimates, so one may have been missed. Unmeasured cells that seem to be only the host with a little of the guest weren't counted.", "The potentials depend on a compound of which our lists have no measured structure. If it isn't really so stable, the defect would usually cost less."], "on HSE06": ["Our DFT code then relaxed the perfect cell and eleven of the defect's structures in HSE06, on the same lattice but without dispersion forces. The perfect cell's atoms hardly moved. The valence-band top and the gap of 1.04 eV are HSE06's by our DFT code for the crystal's own cell, whose atoms were relaxed likewise, but on a k-mesh and with its symmetry kept. That hardly changed the gap.", "At each structure's end our DFT code searched for a lower electronic state, with the net spin free. The atoms were held in that search, so it can miss a state that is lower only once they have moved. For the states that count it found none more than 0.03 eV lower.", "With r²SCAN+rVV10, VASP also relaxed the states that are stable or nearly so in a larger supercell, of 96 atoms whose images lie 14.6 Å apart, and corrected them likewise. That changed their energies by −0.20 eV at +2, −0.16 eV at +1 and −0.21 eV at 0. In that cell they and the perfect crystal were last relaxed with four k-points in place of one, which by itself changed their energies by up to 0.06 eV. HSE06 wasn't run in that cell, and its energies at those charges are given the same changes. Any other charge takes the change of the nearest one that was repeated.", "As the Fermi level rises through the gap, the defect's charge goes from +2 to +1, then 0. (+2/+1) lies 0.12 eV above the valence-band top and 0.92 eV below the conduction-band bottom. (+1/0) lies 0.54 eV above the valence-band top and 0.50 eV below the conduction-band bottom. No negative state was found to be stable in the gap.", "Counting from the valence-band top, the study from r²SCAN+rVV10's energies, in the same gap, has (+2/+1) at 0.21 eV; (+1/0) at 0.58 eV.", "At a charge of +2, with two unpaired electrons and 70% of the atoms' spin on one Re, it has 4 As at 2.42 Å, where In had 4 As at 2.63 Å. At a charge of +1, with one unpaired electron and 67% of the atoms' spin on one Re, it has 4 As at 2.42 Å, where In had 4 As at 2.63 Å. At a charge of 0, it has 4 As at 2.42 Å, where In had 4 As at 2.63 Å.", "The defect's own relaxation in HSE06 gained 0.02 eV at +4, 0.01 eV at +3, 0.00 eV at +2, 0.00 eV at +1, 0.00 eV at 0, 0.01 eV at −1, 0.02 eV at −2, 0.01 eV at −3 and 0.01 eV at −4.", "At a charge of 0 the defect can capture a hole from the valence-band top, which frees 0.54 eV. The atoms then move, by 1.2 amu^½ Å in mass-weighted distance, and give 0.08 eV to phonons, so the emission peaks at 0.47 eV. Of that relaxation, 0.04 eV is the correction for the cell's size, mostly for the ions' polarisation beyond it. The motion and its forces are only those within the cell. They relax too little within the cell for the phonons' energy to be told from noise, but by a classical estimate the band is 0.15 eV wide at half its height at 300 K. As it came, that energy is 24 meV, for a Huang–Rhys factor of 3.2, which is only for information. The two states' parabolas cross 0.72 eV up, which is the classical barrier to capture without light. Any error in HSE06's gap passes into these energies. This isn't the light of a transition within Re's own d or f shells, which wasn't calculated. With so little relaxation the barrier can't be told from noise either. This hybrid's light, as it's calculated here, wasn't checked against measurement.", "Where Re has a partly filled d or f shell, its levels are less sure, since its starting structures and spins come from semilocal functionals, and a hybrid too can misplace such a shell. That near the valence-band top, and at so high a charge, (+2/+1) may not lie in the gap at all, given the error of the correction for the cell's size."], "on DD-RSH-CAM": ["Our DFT code then relaxed the perfect cell and eleven of the defect's structures in DD-RSH-CAM, on the same lattice but without dispersion forces. The perfect cell's atoms hardly moved. The valence-band top and the gap of 1.15 eV are DD-RSH-CAM's by our DFT code for the crystal's own cell, whose atoms were relaxed likewise, but on a k-mesh and with its symmetry kept. That hardly changed the gap. DD-RSH-CAM's share of exact exchange falls from 100% at short range to 9% at long range, which is the inverse of the crystal's electronic permittivity, and is half way between at 0.4 Å.", "At each structure's end our DFT code searched for a lower electronic state, with the net spin free. The atoms were held in that search, so it can miss a state that is lower only once they have moved. For the states that count it found none more than 0.03 eV lower.", "With r²SCAN+rVV10, VASP also relaxed the states that are stable or nearly so in a larger supercell, of 96 atoms whose images lie 14.6 Å apart, and corrected them likewise. That changed their energies by −0.20 eV at +2, −0.16 eV at +1 and −0.21 eV at 0. In that cell they and the perfect crystal were last relaxed with four k-points in place of one, which by itself changed their energies by up to 0.06 eV. DD-RSH-CAM wasn't run in that cell, and its energies at those charges are given the same changes. Any other charge takes the change of the nearest one that was repeated.", "As the Fermi level rises through the gap, the defect's charge goes from +2 to +1, then 0. (+2/+1) lies 0.17 eV above the valence-band top and 0.99 eV below the conduction-band bottom. (+1/0) lies 0.56 eV above the valence-band top and 0.59 eV below the conduction-band bottom. No negative state was found to be stable in the gap (though the crossing (0/−1) lies only 0.47 eV inside the conduction band).", "Counting from the valence-band top, the study from r²SCAN+rVV10's energies, in HSE06's gap of 1.0 eV, has (+2/+1) at 0.21 eV; (+1/0) at 0.58 eV. That puts (+2/+1) 0.82 eV and (+1/0) 0.45 eV below HSE06's conduction-band bottom.", "At a charge of +2, with two unpaired electrons and 77% of the atoms' spin on one Re, it has 4 As at 2.42 Å, where In had 4 As at 2.63 Å. At a charge of +1, with one unpaired electron and 72% of the atoms' spin on one Re, it has 4 As at 2.42 Å, where In had 4 As at 2.63 Å. At a charge of 0, it has 4 As at 2.42 Å, where In had 4 As at 2.63 Å.", "The defect's own relaxation in DD-RSH-CAM gained 0.02 eV at +4, 0.01 eV at +3, 0.00 eV at +2, 0.00 eV at +1, 0.00 eV at 0, 0.01 eV at −1, 0.03 eV at −2, 0.01 eV at −3 and 0.01 eV at −4.", "At a charge of +1 the defect can capture an electron from the conduction-band bottom, which frees 0.59 eV. The atoms then move, by 1.2 amu^½ Å in mass-weighted distance, and give 0.09 eV to phonons, so the emission peaks at 0.50 eV. Of that relaxation, 0.03 eV is the correction for the cell's size, mostly for the ions' polarisation beyond it. The motion and its forces are only those within the cell. They relax too little within the cell for the phonons' energy to be told from noise, but by a classical estimate the band is 0.16 eV wide at half its height at 300 K. As it came, that energy is 25 meV, for a Huang–Rhys factor of 3.6, which is only for information. The two states' parabolas cross 0.72 eV up, which is the classical barrier to capture without light. Any error in DD-RSH-CAM's gap passes into these energies. This isn't the light of a transition within Re's own d or f shells, which wasn't calculated. With so little relaxation the barrier can't be told from noise either. This hybrid's light, as it's calculated here, wasn't checked against measurement.", "Where Re has a partly filled d or f shell, its levels are less sure, since its starting structures and spins come from semilocal functionals, and a hybrid too can misplace such a shell. That near the valence-band top, and at so high a charge, (+2/+1) may not lie in the gap at all, given the error of the correction for the cell's size."]}, "run_times": ["HSE06 single point, with a search for lower states, in our DFT code, 2 runs (48 atoms): 197 to 556 s each on 8 vCPUs (AMD EPYC).", "HSE06 relaxation, with a search for lower states, in our DFT code, 12 runs (48 atoms): 168 to 4,172 s each on 8 vCPUs (AMD EPYC, Intel Xeon).", "HSE06 band edges of the host in our DFT code, 2 runs (8 atoms): 11 to 29 s each on 16 vCPUs (AMD EPYC, Intel Xeon).", "HSE06 relaxation of the host's own cell in our DFT code (8 atoms): 22 s on 8 vCPUs (Intel Xeon).", "DD-RSH-CAM single point, with a search for lower states, in our DFT code, 2 runs (48 atoms): 288 to 357 s each on 8 vCPUs (Intel Xeon).", "DD-RSH-CAM relaxation, with a search for lower states, in our DFT code, 12 runs (48 atoms): 293 to 6,174 s each on 8 vCPUs (AMD EPYC, Intel Xeon).", "DD-RSH-CAM band edges of the host in our DFT code, 2 runs (8 atoms): 16 to 19 s each on 16 vCPUs (AMD EPYC, Intel Xeon).", "DD-RSH-CAM relaxation of the host's own cell in our DFT code (8 atoms): 57 s on 8 vCPUs (Intel Xeon).", "HSE06 single point of a reference in our DFT code, 2 runs (1 to 2 atoms): 15 to 20 s each on 8 vCPUs (AMD EPYC).", "r²SCAN+rVV10 single point, with a search for lower states, in our DFT code, 4 runs (48 atoms): 82 to 173 s each on 8 vCPUs (AMD EPYC, Intel Xeon).", "r²SCAN+rVV10 single point of a reference in our DFT code, 2 runs (1 to 2 atoms): 3 to 6 s each on 8 vCPUs (AMD EPYC).", "G₀W₀ of the host in our DFT code (8 atoms): 12 s on 16 vCPUs (AMD EPYC).", "G₀W₀ of a doped supercell in our DFT code (48 atoms): 48 s on 16 vCPUs (AMD EPYC)."]}